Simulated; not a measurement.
{"formula": "Rb4OICl", "space_group": "Cmcm", "property": "band gap", "method": {"name": "HSE06, without phonons or spin–orbit coupling, but for the values that name the coupling", "program": "dft", "known_error": "In our tests on 150 semiconductors to which it gave 1 to 4 eV, HSE06 missed the measured gap by 0.3 eV on average, and was up to about 1 eV too narrow in ionic ones."}, "notes": ["The change that spin–orbit coupling makes to the gap is from HSE06 made self-consistent with it."], "structure": {"cell": {"a": 7.634, "b": 17.353, "c": 7.668}, "sites": [["Rb", "4c", 0, 0.0892, 0.25], ["Rb", "4c", 0, 0.3961, 0.25], ["Rb", "8d", 0.25, 0.25, 0], ["O", "4c", 0, 0.2436, 0.25], ["I", "4c", 0, 0.6014, 0.25], ["Cl", "4c", 0, 0.8843, 0.25]], "relaxed_in": "r²SCAN+rVV10", "starting_structure": "a calculated one from the Alexandria database"}, "values": {"band_gap_eV": 1.88, "gap_type": "direct", "valence_top_at": "Γ", "conduction_bottom_at": "Γ", "least_direct_gap_eV": 1.88, "band_gap_with_spin_orbit_eV": 1.88, "least_direct_gap_with_spin_orbit_eV": 1.88}, "ground_state": {"method": "r²SCAN+rVV10", "program": "dft", "energy_above_hull_meV_per_atom": 39, "band_gap_eV": 0.99, "band_gap_with_spin_orbit_eV": 0.99, "magnetic_order": "none"}, "run_times": {"this_property": ["HSE06 single point with band energies (14 atoms, 36 k-points, bands at 1 k-point): 20 s on 32 vCPUs (Intel Xeon).", "HSE06 single point (14 atoms, 15 k-points): 12 s on 16 vCPUs (Intel Xeon).", "HSE06+SOC single point (14 atoms, 15 k-points): 2.2 min on 16 vCPUs (Intel Xeon).", "Together these used 49 vCPU-minutes."]}}